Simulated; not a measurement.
{"formula": "LaPt", "space_group": "Cmcm", "property": "relaxed structure and ground state", "method": {"name": "HSEsol", "program": "dft", "in_general": "The crystal is relaxed with density functional theory in a plane-wave PAW code, using HSEsol, a hybrid of PBEsol with a quarter of exact exchange at short range, with spin. DFT starts from a learned potential's guess (PET-MAD or PET-OMat) where that lies near the starting structure, and from the starting structure too where the guess goes far. A few collinear magnetic orders are tried wherever a moment survives, and the relaxation keeps the starting symmetry unless such an order lowers it. All this is at 0 K, for perfectly ordered crystals, without zero-point energy, spin–orbit coupling, a Hubbard U or long-range dispersion forces. Here r²SCAN relaxes each crystal first and searches its magnetic orders. HSEsol then relaxes it again on a coarser k-mesh, and its energy is corrected to the usual mesh by the change that r²SCAN shows between the two. In HSE06, where we tested it, that leaves an error of about 2 meV per atom in an insulator, and up to 20 in a metal. Where both functionals give a crystal no moments and a gap of over 0.15 eV, and r²SCAN shows that the coarser mesh displaces its structure, that is corrected in the same way.", "caveats": ["HSEsol keeps HSE06's screening length, which HSE06's authors chose partly by its agreement with 13 solids' measured band gaps."]}, "notes": ["HSEsol began from r²SCAN's result, and ran on a coarser k-mesh. Its energy is corrected to the usual mesh by the change that r²SCAN shows between the two, which in a metal leaves it uncertain by 5 to 20 meV per atom."], "structure": {"cell": {"a": 3.953, "b": 10.93, "c": 4.549}, "sites": [["La", "4c", 0, 0.1354, 0.25], ["Pt", "4c", 0, 0.4113, 0.25]], "relaxed_in": "HSEsol", "starting_structure": "a calculated one from the Materials Project", "before_relaxation": {"space_group": "Cmcm", "cell": {"a": 3.985, "b": 11.166, "c": 4.546}, "sites": [["La", "4c", 0, 0.1356, 0.25], ["Pt", "4c", 0, 0.4088, 0.25]]}}, "values": {"volume_Å3_per_atom": 24.57, "density_g_per_cm3": 11.29, "formation_energy_eV_per_atom": -1.239, "band_gap_eV": 0.0, "magnetic_order": "none"}, "notes_on_the_results": {"notes": ["Relaxed LaPt: space group Cmcm, 4 atoms in the primitive cell, 24.57 Å³ per atom, 11.29 g/cm³", "Neighbours: La has 7 Pt (1 at 3.02, 4 at 3.06 and 2 at 3.15 Å) and 8 La (2 at 3.73, 4 at 3.92 and 2 at 3.95 Å). Pt has 2 Pt at 2.99 Å and 7 La (1 at 3.02, 4 at 3.06 and 2 at 3.15 Å).", "Formation energy: −1.239 eV per atom, from double hcp La (space group P6_3/mmc) and fcc Pt (space group Fm-3m, ferromagnetic in the lowest state that our search found in HSEsol, unlike the real metal).", "Magnetism: no moments. No lower state with moments came from a search in r²SCAN, or from a start with high spins in HSEsol.", "r²SCAN had relaxed the crystal to 25.30 Å³ per atom.", "Band gap (HSEsol): none, so it is a metal."]}, "run_times": {"this_calculation": ["r²SCAN single point, 11 runs: from 4 s (4 atoms, 100 k-points, spin-polarised) to 19 s (8 atoms, 160 k-points, spin-polarised, light settings) on 4 vCPUs (AMD EPYC), summing to 1.9 min.", "r²SCAN single point, 2 runs (8 atoms, 192 k-points, spin-polarised, light settings): 6 s each on 16 vCPUs (AMD EPYC).", "r²SCAN relaxation (4 atoms, 420 k-points, 5 steps): 9 s on 4 vCPUs (AMD EPYC).", "r²SCAN relaxation (4 atoms, 2,112 k-points, 6 steps): 10 s on 16 vCPUs (AMD EPYC).", "HSEsol single point, 3 runs (4 atoms, 300 k-points): from 53 s to 2.4 min (spin-polarised) on 16 vCPUs (AMD EPYC), summing to 5.7 min.", "HSEsol relaxation (4 atoms, 300 k-points, 6 steps): 7.7 min on 16 vCPUs (Intel Xeon).", "Together these used 3.8 vCPU-hours."]}}